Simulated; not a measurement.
{"formula": "Y2Co2Sn", "space_group": "Cmmm", "property": "magnetic ground state among collinear orders", "method": {"name": "r²SCAN", "program": "dft", "known_error": "On metals of V to Ni other than oxides and halides in our tests, it told rightly whether a magnet has a net moment or is an antiferromagnet in 82 of 96, made strong magnets' net moments 14% too large on average, and gave moments to 13 of 22 that have no magnetic order. Its competing phases and elements may have used any of our builds. Put on one zero, their energies agreed within 0.13 meV per atom in nine of ten, but about one magnetic run in fifty ended in another state."}, "notes": ["The moments are spins alone, and a site's is that within a sphere whose radius is about 0.4 of its atom's shortest bond.", "The values with spin–orbit coupling rest on a further run, with no atom moved and the spins started along c. All the others leave it out.", "r²SCAN puts the magnetic metals Cr, Fe and Co too low in energy beside many of their compounds, so one that has been made can seem unstable, most of all where that element is among its competing phases.", "Plain r²SCAN's moments in the antiferromagnetic metals that we tested were about right where the measured ones are large, but 1 to 2 μB too high where those are about 2 μB or less. Plain r²SCAN also gives moments, small or large, to many metals that have no magnetic order."], "caution": "Some of these results are doubtful; see the notes after them.", "structure": {"cell": {"a": 3.807, "b": 13.777, "c": 3.987}, "sites": [["Y", "4i", 0, 0.135, 0], ["Co", "4j", 0, 0.2928, 0.5], ["Sn", "2c", 0.5, 0, 0.5]], "relaxed_in": "r²SCAN", "starting_structure": "a calculated one from the Alexandria database"}, "values": {"magnetic_order": "antiferromagnetic", "kind_of_order_is_decided_in_this_method": true, "net_moment_μB_per_formula_unit": 0.0, "site_moments_μB": {"Co": [1.62, -1.62]}, "with_spin_orbit": {"sizes_of_spin_moments_μB": {"Co": 1.62}}, "without_it_on_the_same_k_points": {"sizes_of_spin_moments_μB": {"Co": 1.62}}, "list_of_orders": [{"order": "the ground state's order (spins opposed in none of the Co–Co pairs at 2.22 Å, all at 4.03 Å and none at 5.68 Å)", "energy_meV_per_magnetic_atom": -50}, {"order": "spins opposed in none of the Co–Co pairs at 2.22 Å, all at 4.03 Å and all at 5.68 Å", "energy_meV_per_magnetic_atom": -39}, {"order": "spins opposed in none of the Co–Co pairs at 2.22 Å, none at 4.03 Å and all at 5.68 Å", "energy_meV_per_magnetic_atom": -1.2}, {"order": "parallel spins", "energy_meV_per_magnetic_atom": 0}, {"order": "spins opposed in all of the Co–Co pairs at 2.22 Å, none at 4.03 Å and none at 5.68 Å (0.9 μB on Co)", "energy_meV_per_magnetic_atom": 218}]}, "ground_state": {"method": "r²SCAN", "program": "dft", "energy_above_hull_meV_per_atom": 87}, "notes_on_the_results": {"notes": ["By their coarse meshes of k-points, the list's energies can be several meV off.", "Spins are parallel out to 3.81 Å, and opposed in all of the Co–Co pairs at 3.99 Å and in all at 4.57 Å. The spins form alternating (001) layers, 4.0 Å apart.", "This is the lowest state found from 13 collinear starts. The list's distances and energies, per Co, are from rougher runs with fewer k-points, on the structure relaxed from parallel spins. With the two compared states relaxed and with the full k-points, this state lies 55 meV per Co below parallel spins. The list leaves out further states, from +181 up."]}}